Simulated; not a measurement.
{"material": "Fm-3m Pt(100) on Cmmm BiTi₈O₇(010)", "family": "joints between two conductors", "design": {"substrate": "BiTi8O7", "film": "Pt", "fit": 1}, "method": "One abrupt interface between two stoichiometric slabs in vacuum, at 0 K, with the film strained to the substrate. Indices are on the axes of each space group's standard setting. Each crystal was relaxed beforehand in r²SCAN+rVV10 in VASP. The learned potential PET-MAD ranked its faces and endings, and with D3 chose the arrangement, and but for magnetic metals and some other magnets set the film's thinning and inner displacements and each slab's far face, which DFT holds as they are. r²SCAN+rVV10 in our DFT code (PAW, 480 eV, dipole correction) relaxed up to 6 Å on each side of the interface, and the same atoms of each slab alone, for up to three pairs of endings. The values are those of the pair with the highest work of separation less the cost of its two cuts, which is the potential's less what the bare slabs gain in DFT.", "check_against_measurements": {"summary": "The works were compared with published values for 30 pairs. The 6 pairs of solid elements, whose values rest on estimated surface energies, were 0.27 J/m² off (root mean square), but the 24 of a metal on a carbide, nitride or boride, mostly measured as liquid drops and then raised by 28% (the median by which the solid metals' calculated surface energies exceed their liquids' measured surface tensions), were 1.3 J/m² too high on average, and their differences hardly beat predicting none (1.15 against 1.26 J/m²). The work functions of 41 faces, nearly all of elements, were 0.31 eV off, and 0.11 eV too low on average. Works between other compounds, and the distance, are unchecked. About a fifth of the library was added after this comparison: most of its magnets, ordered alloys and semimetals, every crystal of over 24 atoms, and those with Pr, Nd or a noble gas.", "properties": {"work of separation": {"bar": "missed, with an error in a change of 1.18 J/m², against a bar of 0.45 and 1.44 for predicting no change", "least_change_taken_as_resolved": "1.45 J/m²"}, "contact potential": {"bar": "missed, with an error in a change of 0.41 eV, against a bar of 0.30 and 0.82 for predicting no change", "least_change_taken_as_resolved": "0.45 eV"}}}, "warnings": ["Nothing tests how far the two crystals would react in time, or whether this interface could be grown. Other faces, endings or oxygen contents can give very different values."], "substrate": {"formula": "BiTi8O7", "space_group": "Cmmm", "lattice_lengths_A": [7.797, 16.784, 3.012], "face": "(010)", "cells_in_the_ending": 1, "outer_planes_before_relaxing": "BiTi₂O, O₂ at 2.0 Å, Ti₂O at 2.9 Å", "on_the_relaxed_bare_face": "each element's outermost atom lies at a depth of 0.0 Å for Bi, 0.2 Å for O and 0.5 Å for Ti", "bare_work_function_eV": 3.16}, "film": {"formula": "Pt", "space_group": "Fm-3m", "lattice_lengths_A": [3.935, 3.935, 3.935], "face": "(100)", "cells_in_the_ending": 1, "outer_planes_before_relaxing": "Pt, Pt at 2.0 Å", "note": "The lattice lengths are the unstrained crystal's, and the bare levels the strained film's.", "bare_work_function_eV": 5.81}, "fit": "9 cells of Pt(100) on 3 of BiTi₈O₇(010), with [011] along [101], in 70.5 Å² and 150 atoms; the film is strained by +3.4% and −2.3% in the plane and −0.5% along its normal", "values": {"work_of_separation_J_per_m2": 3.99, "shortest_distance_across_A": 2.39, "contact_potential_eV": 2.65}, "standard_errors": {}, "definitions": {"work_of_separation_J_per_m2": "The energy to part the interface into two relaxed slabs, with the film still strained.", "shortest_distance_across_A": "The shortest distance between an atom of the substrate and one of the film.", "contact_potential_eV": "The film's work function less the substrate's, on the bare faces that join."}, "search": ["the learned potential PET-MAD, with D3's dispersion, relaxed 32 placings of 2 pairs of endings, and has a work of separation of 3.72 J/m² for this one", "BiTi₈O₇ ends, before relaxing and in one cell of its face, in BiTi₂O, O₂ at 2.0 Å, Ti₂O at 2.9 Å"], "other_endings": [], "bonding": "shortest distance across 2.39 Å (Pt–Ti, the film's atom first); contacts within 1.17 times their covalent radii and 0.7 Å of both atoms' shortest: Pt–Ti 18.4 per nm² at 2.39–3.16 Å, Pt–Bi 7.1 per nm² at 2.62–2.93 Å", "structure": {"cell_A": [[3.012, 7.797, 0.0], [-9.036, 0.0, 0.0], [0.0, 0.0, 40.32]], "symbols": "O O Ti Ti O Ti Ti O Ti Ti O O Bi Ti Ti O O O Ti Ti O Ti Ti O Ti Ti O O Bi Ti Ti O O O Ti Ti O Ti Ti O Ti Ti O O Bi Ti Ti O O O Ti Ti O Ti Ti O Ti Ti O O Bi Ti Ti O O O Ti Ti O Ti Ti O Ti Ti O O Bi Ti Ti O O O Ti Ti O Ti Ti O Ti Ti O O Bi Ti Ti O Pt Pt Pt Pt Pt Pt Pt Pt Pt Pt Pt Pt Pt Pt Pt Pt Pt Pt Pt Pt Pt Pt Pt Pt Pt Pt Pt Pt Pt Pt Pt Pt Pt Pt Pt Pt Pt Pt Pt Pt Pt Pt Pt Pt Pt Pt Pt Pt Pt Pt Pt Pt Pt Pt", "substrate_atoms": 96, "positions_from_the_learned_potential_A": [[-4.51, 5.39, 6.78], [-4.52, 2.41, 6.78], [-6.02, 6.32, 7.6], [-6.02, 1.49, 7.6], [-7.53, 0.01, 7.69], [-4.52, 3.9, 8.0], [-4.52, 0.0, 9.68], [-4.52, 3.91, 10.03], [-6.02, 5.33, 10.14], [-6.02, 2.48, 10.14], [-4.51, 6.39, 11.05], [-4.51, 1.42, 11.04], [-6.02, 3.9, 13.05], [-4.52, 1.37, 13.05], [-4.52, 6.43, 13.05], [-6.02, 7.8, 13.05], [-4.52, 1.37, 15.06], [-4.52, 6.42, 15.06], [-6.02, 2.47, 15.92], [-6.02, 5.33, 15.92], [-4.52, 3.9, 16.02], [-4.52, 7.8, 16.48], [-4.52, 3.9, 18.04], [-7.52, 0.0, 18.43], [-6.02, 1.45, 18.52], [-6.02, 6.35, 18.54], [-4.52, 2.48, 19.42], [-4.51, 5.31, 19.42], [-6.01, 0.04, 21.28], [-4.56, 5.25, 21.55], [-4.47, 2.63, 21.54], [-6.02, 3.9, 21.19], [-1.5, 5.39, 6.78], [-1.5, 2.41, 6.78], [-3.01, 6.32, 7.6], [-3.01, 1.49, 7.6], [-4.52, 0.01, 7.69], [-1.5, 3.9, 8.0], [-1.51, 0.0, 9.68], [-1.5, 3.91, 10.03], [-3.01, 5.33, 10.14], [-3.01, 2.48, 10.14], [-1.5, 6.39, 11.05], [-1.5, 1.42, 11.04], [-3.01, 3.9, 13.05], [-1.51, 1.37, 13.05], [-1.51, 6.43, 13.05], [-3.01, 7.8, 13.05], [-1.51, 1.37, 15.06], [-1.51, 6.42, 15.06], [-3.01, 2.47, 15.92], [-3.01, 5.33, 15.92], [-1.51, 3.9, 16.02], [-1.51, 7.8, 16.48], [-1.51, 3.89, 18.04], [-4.52, 0.0, 18.43], [-3.01, 1.46, 18.55], [-3.01, 6.34, 18.54], [-1.51, 2.49, 19.43], [-1.5, 5.31, 19.41], [-0.0, 7.74, 21.28], [-1.54, 5.14, 21.52], [-1.45, 2.52, 21.58], [-3.01, 3.89, 21.21], [1.51, 5.39, 6.78], [-7.53, 2.41, 6.78], [0.0, 6.32, 7.6], [0.0, 1.49, 7.6], [-1.5, 0.01, 7.69], [-7.53, 3.9, 8.0], [-7.53, 0.0, 9.68], [-7.53, 3.91, 10.03], [0.0, 5.33, 10.14], [0.0, 2.48, 10.14], [1.51, 6.39, 11.05], [-7.53, 1.42, 11.04], [0.0, 3.9, 13.05], [-7.53, 1.37, 13.05], [1.51, 6.43, 13.05], [-0.0, 7.8, 13.05], [-7.53, 1.37, 15.06], [1.51, 6.42, 15.06], [-0.0, 2.47, 15.92], [-0.0, 5.33, 15.92], [-7.53, 3.9, 16.02], [1.51, 7.8, 16.48], [-7.53, 3.9, 18.02], [1.5, 7.8, 18.43], [-0.01, 1.45, 18.54], [-0.01, 6.35, 18.52], [-7.52, 2.48, 19.38], [1.5, 5.31, 19.37], [-6.01, 7.79, 21.28], [1.47, 5.19, 21.44], [-7.48, 2.6, 21.45], [-0.0, 3.89, 21.2], [-7.28, 0.89, 33.54], [-5.44, 1.75, 31.63], [-7.28, 0.89, 29.68], [-5.44, 1.72, 27.72], [-7.25, 0.81, 25.75], [-5.59, 1.69, 23.62], [-0.92, 1.75, 33.54], [0.92, 2.62, 31.63], [-0.92, 1.75, 29.68], [0.93, 2.62, 27.72], [-0.93, 1.77, 25.81], [0.86, 2.58, 23.79], [-3.6, 2.62, 33.54], [-1.76, 3.48, 31.63], [-3.6, 2.62, 29.68], [-1.75, 3.5, 27.74], [-3.59, 2.57, 25.81], [-1.69, 3.63, 23.86], [-5.27, 6.08, 33.54], [-3.43, 6.95, 31.63], [-5.27, 6.08, 29.68], [-3.44, 6.95, 27.75], [-5.26, 6.07, 25.79], [-3.4, 6.66, 23.65], [1.09, 6.95, 33.54], [-0.09, 0.02, 31.63], [1.09, 6.95, 29.68], [-0.08, 0.02, 27.75], [1.05, 7.03, 25.76], [-0.12, 0.03, 23.91], [-4.6, 0.02, 33.54], [-2.76, 0.89, 31.63], [-4.6, 0.02, 29.68], [-2.76, 0.89, 27.76], [-4.61, 0.02, 25.66], [-2.8, 1.18, 23.64], [-6.28, 3.49, 33.54], [-4.44, 4.35, 31.63], [-6.28, 3.49, 29.68], [-4.45, 4.33, 27.74], [-6.29, 3.41, 25.76], [-4.48, 4.21, 23.86], [0.08, 4.35, 33.54], [1.92, 5.22, 31.63], [0.08, 4.35, 29.68], [1.92, 5.21, 27.72], [0.1, 4.42, 25.77], [1.98, 5.24, 23.79], [-2.59, 5.22, 33.54], [-0.75, 6.08, 31.63], [-2.59, 5.22, 29.68], [-0.75, 6.11, 27.72], [-2.6, 5.26, 25.82], [-0.6, 6.14, 23.64]], "relaxed_positions_A": [[-4.51, 5.39, 6.78], [-4.52, 2.41, 6.78], [-6.02, 6.32, 7.6], [-6.02, 1.49, 7.6], [-7.53, 0.01, 7.69], [-4.52, 3.9, 8.0], [-4.52, 0.0, 9.68], [-4.52, 3.91, 10.03], [-6.02, 5.33, 10.14], [-6.02, 2.48, 10.14], [-4.51, 6.39, 11.05], [-4.51, 1.42, 11.04], [-6.02, 3.9, 13.05], [-4.52, 1.37, 13.05], [-4.52, 6.43, 13.05], [-6.02, 7.8, 13.05], [-4.52, 1.37, 15.06], [-4.52, 6.42, 15.06], [-6.02, 2.47, 15.92], [-6.02, 5.33, 15.92], [-4.52, 3.9, 16.02], [-4.52, 7.8, 16.48], [-4.52, 3.9, 18.03], [-7.53, 0.0, 18.46], [-6.02, 1.45, 18.54], [-6.02, 6.35, 18.54], [-4.53, 2.48, 19.41], [-4.53, 5.31, 19.4], [-6.01, 0.04, 21.31], [-4.53, 5.24, 21.56], [-4.48, 2.6, 21.53], [-6.02, 3.9, 21.17], [-1.5, 5.39, 6.78], [-1.5, 2.41, 6.78], [-3.01, 6.32, 7.6], [-3.01, 1.49, 7.6], [-4.52, 0.01, 7.69], [-1.5, 3.9, 8.0], [-1.51, 0.0, 9.68], [-1.5, 3.91, 10.03], [-3.01, 5.33, 10.14], [-3.01, 2.48, 10.14], [-1.5, 6.39, 11.05], [-1.5, 1.42, 11.04], [-3.01, 3.9, 13.05], [-1.51, 1.37, 13.05], [-1.51, 6.43, 13.05], [-3.01, 7.8, 13.05], [-1.51, 1.37, 15.06], [-1.51, 6.42, 15.06], [-3.01, 2.47, 15.92], [-3.01, 5.33, 15.92], [-1.51, 3.9, 16.02], [-1.51, 7.8, 16.48], [-1.51, 3.9, 18.03], [-4.52, 0.0, 18.46], [-3.01, 1.45, 18.56], [-3.02, 6.35, 18.55], [-1.5, 2.49, 19.41], [-1.5, 5.32, 19.4], [-0.0, 7.75, 21.31], [-1.54, 5.19, 21.52], [-1.49, 2.55, 21.58], [-3.01, 3.9, 21.17], [1.51, 5.39, 6.78], [-7.53, 2.41, 6.78], [0.0, 6.32, 7.6], [0.0, 1.49, 7.6], [-1.5, 0.01, 7.69], [-7.53, 3.9, 8.0], [-7.53, 0.0, 9.68], [-7.53, 3.91, 10.03], [0.0, 5.33, 10.14], [0.0, 2.48, 10.14], [1.51, 6.39, 11.05], [-7.53, 1.42, 11.04], [0.0, 3.9, 13.05], [-7.53, 1.37, 13.05], [1.51, 6.43, 13.05], [0.0, 7.8, 13.05], [-7.53, 1.37, 15.06], [1.51, 6.42, 15.06], [0.0, 2.47, 15.92], [0.0, 5.33, 15.92], [-7.53, 3.9, 16.02], [1.51, 7.8, 16.48], [-7.53, 3.9, 18.02], [1.5, 7.8, 18.46], [-0.01, 1.45, 18.54], [-0.01, 6.35, 18.53], [-7.54, 2.48, 19.38], [1.51, 5.32, 19.37], [-6.02, 7.79, 21.33], [1.46, 5.2, 21.47], [-7.48, 2.59, 21.48], [-0.01, 3.9, 21.18], [-7.27, 0.88, 33.54], [-5.43, 1.75, 31.64], [-7.27, 0.88, 29.69], [-5.42, 1.73, 27.75], [-7.22, 0.83, 25.79], [-5.6, 1.74, 23.65], [-0.91, 1.75, 33.54], [0.93, 2.61, 31.64], [-0.91, 1.75, 29.69], [0.94, 2.61, 27.75], [-0.93, 1.76, 25.84], [0.86, 2.58, 23.8], [-3.59, 2.61, 33.54], [-1.75, 3.48, 31.64], [-3.59, 2.61, 29.69], [-1.73, 3.49, 27.76], [-3.59, 2.58, 25.83], [-1.7, 3.59, 23.86], [-5.26, 6.08, 33.54], [-3.42, 6.95, 31.64], [-5.26, 6.08, 29.69], [-3.42, 6.95, 27.78], [-5.24, 6.07, 25.83], [-3.33, 6.67, 23.67], [1.1, 6.95, 33.54], [-0.07, 0.01, 31.64], [1.1, 6.95, 29.69], [-0.07, 0.01, 27.77], [1.05, 6.99, 25.8], [-0.1, 0.02, 23.94], [-4.59, 0.02, 33.54], [-2.75, 0.88, 31.64], [-4.59, 0.02, 29.69], [-2.75, 0.88, 27.78], [-4.59, 0.02, 25.7], [-2.84, 1.17, 23.65], [-6.26, 3.48, 33.54], [-4.42, 4.35, 31.64], [-6.26, 3.48, 29.69], [-4.44, 4.33, 27.75], [-6.28, 3.43, 25.78], [-4.46, 4.24, 23.85], [0.09, 4.35, 33.54], [1.93, 5.21, 31.64], [0.09, 4.35, 29.69], [1.93, 5.21, 27.75], [0.11, 4.39, 25.79], [2.01, 5.24, 23.8], [-2.58, 5.21, 33.54], [-0.74, 6.08, 31.64], [-2.58, 5.21, 29.69], [-0.75, 6.1, 27.75], [-2.58, 5.24, 25.84], [-0.58, 6.09, 23.66]], "largest_force_eV_per_A": 0.073}, "run_times": ["structure search with the learned potential PET-MAD and D3 (150 atoms): 289 s on 16 vCPUs (AMD EPYC).", "r²SCAN+rVV10 relaxation of a slab in our DFT code, 3 runs (54 to 150 atoms): 128 to 324 s each on 16 vCPUs (AMD EPYC, Intel Xeon).", "r²SCAN+rVV10 single point of a slab in our DFT code, 3 runs (54 to 150 atoms): 57 to 317 s each on 16 vCPUs (AMD EPYC)."]}